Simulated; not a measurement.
{"step": "Cu(Me-amd)* + H* → Cu* + HMe-amd*", "abbreviations": {"HMe-amd": "N,N'-dimethylacetamidine, C4H10N2", "Me-amd": "N,N'-dimethylacetamidinate, C4H9N2"}, "face": "η₂-CuAl(001)", "about": "Part of a network of reactions for the thermal atomic layer deposition of CuAl on itself. The slab was cut from the crystal at rev-vdW-DF2's lattice (a = 12.064, b = 4.085, c = 6.914 Å), and is 11.3 Å thick, with its lowest 70% of atoms held and Al and Cu outermost. That cell is monoclinic, with β = 124.9°. In rev-vdW-DF2 it had the lowest surface energy of 43 endings of 6 low-index faces that aren't polar, each in its smallest cell, at chemical potentials midway between those of the film's equilibria with its two neighbouring solids. In rev-vdW-DF2's tests of this slab with Cl, CO and an adatom, a finer k-mesh than the energies' moved an energy of adsorption by up to 0.02 eV (1.6%), a wider cell (where the site was the same) by 0.01 eV (1.1%), and more held layers by 0.05 eV (3.6%), where the percentages are of those energies' mean size. The film is taken to be this form of the crystal, though it may grow in another, or be amorphous.", "method": "Plane-wave PAW DFT in our DFT code. rev-vdW-DF2 made the structures and vibrations, from starts that learned potentials proposed, and r²SCAN+rVV10, optB88-vdW and RPBE are single points on those structures. optB88-vdW is close kin to rev-vdW-DF2, so their agreement shows little, and RPBE has no dispersion, so it binds large fragments too weakly. A star marks what is adsorbed. Each fragment is alone in its cell on a clean face, where a film that grows is crowded and rough. Energies are electronic, with no zero-point energy unless they say so. The slab is Al60Cu55, with its lowest 80 atoms held, in a cell of 1.23 nm² by 30 Å, with a dipole correction. Its k-mesh is 2×2 shifted for structures and 3×3 shifted for energies, which are extrapolated from a Gaussian smearing of 0.2 eV. Each energy had a search for lower electronic states. rev-vdW-DF2's also tested for a magnet, and the other methods have spin only where it found one. Wavenumbers are with the slab held still, so by the reduced mass the stretch of a bond to one of its atoms is too low, by up to about half where that atom is much the lighter. Reactants and products are each at their lowest found, and apart, from runs that aren't among those timed here. For a metal complex that any cycle doses, a whole silane, H2, O2, O3 and N2O, that is only among the forms in which it lands from the gas. Atoms count as bonded within 1.22 times the sum of their covalent radii plus 0.1 Å, and hollows of different stacking aren't told apart.", "search": "The learned potential PET-MAD began 64 scans, and refined the lowest. Another learned potential climbed from 32 copies of the lowest tops. DFT tried 1 of the lowest paths, and a lower one may exist. Moves between sites and conformers are taken to be faster than the step. One calculator jumped between all these structures, which is the likely cause of any warning on its trajectory's energy.", "known_errors": ["Against 15 barriers of small molecules on Ru, Rh, Ir and NiAl, derived from measurements (three are those of functionals that match molecular beams, one of them RPBE), the mean absolute error was 0.41 eV (46% of the mean size) in rev-vdW-DF2, 0.50 (55%) in r²SCAN+rVV10, 0.35 (39%) in optB88-vdW and 0.16 (18%) in RPBE. On average rev-vdW-DF2 put the 7 from the gas 0.56 eV (77%) too low, the 5 splittings on the surface 0.29 eV (31%) too low and the 3 recombinations 0.28 eV (22%) too high. In rev-vdW-DF2, 29 differences between them of over 0.2 eV (0.87 on average) were 58% off, and 86% had the right sign. So rev-vdW-DF2 missed our pass mark (0.2 eV and 25%, with differences under 50% off and 85% right in sign). RPBE met it. Trends between faces are barely tested. No measured case had a halogen, a precursor or a large ligand, or was on Mo or a silicide.", "In all 26 whole reactions that were checked against tabulated enthalpies (of metal halides, carbonyls and RuO₄), all four methods put the way from the gaseous precursor to the film too far uphill, by a mean 1.6 to 1.9 eV a molecule (47% to 57% of the mean size). Their spread doesn't show this error, and how it's shared among the steps is unknown.", "A random 162 steps were searched again on PET-MAD alone, about three times as hard and from another seed. In rev-vdW-DF2 its top was over 0.1 eV lower (about 14% of a typical barrier) in 24, and that much higher in 11. Only 10 of the lower ones were converged saddles that lead to the products, and those were at most 0.5 eV lower.", "As a test of the program alone, VASP made r²SCAN+rVV10 single points on the same structures for 1099 steps of smaller fragments without spin. Its barriers differed from our DFT code's by a mean 0.004 eV (0.6% of their mean size), and by at most 0.03."], "outcome": "The top is a saddle that was converged on DFT's forces, with a negative curvature along its mode. DFT relaxations from its two sides gave the structures before and after it. Those could stop at 0.05 eV/Å, so either may be a shelf and no true minimum. It's the highest point of a path of several stages, not all of which DFT followed.", "top_above_the_reactants_eV": {"rev-vdW-DF2": 1.39, "r²SCAN+rVV10": 1.58, "optB88-vdW": 1.46, "RPBE": 1.42, "range": "0.19 eV, 13% of their mean size (0.19 eV without RPBE)"}, "reaction_energy_eV": {"rev-vdW-DF2": 0.13, "r²SCAN+rVV10": 0.39, "optB88-vdW": 0.08, "RPBE": 0.16, "range": "0.31 eV, 163% of their mean size (0.31 eV without RPBE)", "signs": "agree"}, "rates": {"about": "By transition-state theory, at kT/h over the highest in free energy of the top and the two sides, with no tunnelling, diffusion or count of equivalent paths. Where two fragments meet, a constant is per site, and is to be multiplied by both coverages. The adsorbate's atoms vibrate harmonically on a rigid slab, with imaginary modes and those under 50 cm⁻¹ raised to that, which understates the entropy of what is loosely bound.", "°C": [200, 300, 400], "forward": {"rev-vdW-DF2_zero_point_change_to_the_top_eV": 0.08, "rev-vdW-DF2_prefactor_over_the_top_at_300_°C_per_s": "2.5e+12", "log10_rate_constant_per_s": {"rev-vdW-DF2": [-3.3, -0.6, 1.3], "r²SCAN+rVV10": [-5.3, -2.3, -0.1], "optB88-vdW": [-4.0, -1.2, 0.8], "RPBE": [-3.6, -0.8, 1.1], "range": [2.0, 1.7, 1.4], "range_without_RPBE": [2.0, 1.7, 1.4]}}, "backward": {"rev-vdW-DF2_zero_point_change_to_the_top_eV": -0.04, "rev-vdW-DF2_prefactor_over_the_top_at_300_°C_per_s": "1.2e+13", "log10_rate_constant_per_s": {"rev-vdW-DF2": [0.0, 2.3, 3.9], "r²SCAN+rVV10": [0.7, 2.9, 4.4], "optB88-vdW": [-1.3, 1.2, 3.0], "RPBE": [0.1, 2.4, 4.0], "range": [2.0, 1.7, 1.4], "range_without_RPBE": [2.0, 1.7, 1.4]}}}, "in_rev-vdW-DF2": {"apart": {"Cu(Me-amd)*": "Cu to 3 Al and 2 Cu; N to 1 Al (×2)", "H*": "H to 1 Al", "Cu*": "Cu to 3 Al and 2 Cu", "HMe-amd*": "N to 1 Al (×2); C to 1 Al"}, "along_the_path": {"before": {"eV_against_the_top_on_the_structures_mesh": -0.48, "parting_Cu1–N12_Å": 1.95, "forming_N6–H17_Å": 1.05, "bonded": "Cu to 2 Al and 2 Cu; N to 1 Al"}, "top": {"eV_against_the_top_on_the_structures_mesh": 0.0, "parting_Cu1–N12_Å": 2.35, "forming_N6–H17_Å": 1.08, "bonded": "Cu to 2 Al and 1 Cu; N to 1 Al (×2)"}, "after": {"eV_against_the_top_on_the_structures_mesh": -0.4, "parting_Cu1–N12_Å": 4.78, "forming_N6–H17_Å": 1.05, "bonded": "Cu to 2 Al and 2 Cu; N to 1 Al (×2)"}}, "at_the_top": {"bonds_to_the_slab_Å": {"Cu1–Cu(s)": [2.34], "Cu1–Al(s)": [2.44, 2.73], "N6–Al(s)": [2.12], "N12–Al(s)": [2.12]}, "own_bonds_Å": {"C2–N6": 1.49, "N6–C7": 1.42, "C7–C8": 1.49, "C7–N12": 1.34, "N12–C13": 1.48}, "bader_charge_e": -0.88, "bader_charges_e": {"Cu1": -0.35, "C2": 0.28, "N6": -1.19, "C7": 0.82, "C8": 0.03, "N12": -1.28, "C13": 0.3}, "work_function_eV": {"clean": 4.09, "with_it": 3.13}, "d_band_centre_of_the_bonded_atoms_when_clean_eV": -3.45, "largest_move_of_a_slab_atom_Å": 0.29, "wavenumbers_cm-1": "60i 63 72 94 102 137 166 172 184 198 229 254 260 300 346 382 484 504 543 740 911 957 990 997 1052 1080 1099 1125 1145 1265 1337 1349 1383 1396 1405 1412 1425 1433 1436 1450 1463 2367 2867 2908 2941 2975 3000 3006 3017 3034 3044", "structure_Å": "Cu1 0.00 0.00 1.82; C2 1.62 3.46 2.91; H3 0.76 4.05 2.53; H4 1.45 3.17 3.95; H5 2.52 4.09 2.82; N6 1.74 2.26 2.04; C7 2.65 1.27 2.49; C8 3.74 1.64 3.43; H9 4.59 0.96 3.32; H10 3.41 1.59 4.49; H11 4.10 2.66 3.24; N12 2.32 0.00 2.18; C13 3.01 -1.04 2.97; H14 2.53 -2.00 2.74; H15 4.07 -1.13 2.70; H16 2.92 -0.84 4.05; H17 0.77 1.80 1.99; Cu(s) -0.41 -1.15 -0.18; Al(s) -1.42 1.17 0.22; Al(s) 2.08 -0.76 0.22; Al(s) 1.96 2.81 0.00"}}, "run_times": ["a search for a fragment's poses with the learned potential PET-MAD (131 atoms): 2,668 s on 16 vCPUs (Intel Xeon).", "a search for a step's saddles with the learned potential PET-MAD (132 atoms): 7,277 s on 16 vCPUs (AMD EPYC).", "rev-vdW-DF2 search for a saddle and its ends in our DFT code, with the learned potential PET-MAD choosing the steps (132 atoms): 2,900 s on 16 vCPUs (Intel Xeon).", "rev-vdW-DF2 relaxation of a slab in our DFT code (115 atoms): 109 s on 16 vCPUs (Intel Xeon).", "rev-vdW-DF2 single point on a slab in our DFT code, with a search for lower electronic states, 3 runs (115 to 132 atoms): 36 to 1,141 s each on 16 vCPUs (AMD EPYC, Intel Xeon).", "r²SCAN+rVV10 single point on a slab in our DFT code, with a search for lower electronic states, 2 runs (115 to 132 atoms): 228 to 497 s each on 16 vCPUs (AMD EPYC, Intel Xeon).", "optB88-vdW single point on a slab in our DFT code, with a search for lower electronic states, 2 runs (115 to 132 atoms): 135 to 147 s each on 16 vCPUs (Intel Xeon).", "RPBE single point on a slab in our DFT code, with a search for lower electronic states, 2 runs (115 to 132 atoms): 55 to 85 s each on 16 vCPUs (AMD EPYC).", "searches for saddles and their ends with a learned potential, and not DFT (132 atoms): 20 s on one shared H100.", "rev-vdW-DF2 force constants of an adsorbate by finite differences in our DFT code, 3 runs (132 atoms): 991 to 1,627 s each on 16 vCPUs (AMD EPYC, Intel Xeon)."]}